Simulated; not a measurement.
{"formula": "Sb8Se9S3", "space_group": "P-1", "property": "core-level binding energy in X-ray photoemission", "of": {"line": "S 2p3/2"}, "method": {"name": "HSE06 without the valence electrons' spin–orbit coupling, with a core electron taken out of one atom in a supercell of 80 atoms, and the valence electrons relaxed (ΔSCF)", "program": "dft", "known_error": "In our tests without moments, this calculation in HSE06 missed 25 measured lines of B to Ti by 0.45 eV on average, mostly on the low side."}, "notes": ["The hole leaves the supercell charged. The DFT code adds 0.12 eV for its periodic images, with the electrons' permittivity of 9.2 to 16.1 that it gives in r²SCAN.", "Counted from the valence band's top, an energy tells as much of that top as of the atom's charge, and a spectrum that is counted from the Fermi level would lie higher.", "The sites of S are numbered as the structure lists them, and a value without a site is the mean over its atoms.", "The energies are the calculation's own, with no measured line to set their scale. In the supercell, the DFT code's search for a lower state of the electrons was off. Satellites, vibrations and surfaces are left out.", "The remaining notes are on the crystal's structure and ground state.", "Without spin–orbit coupling, a narrow gap in r²SCAN+rVV10 of a compound of Sb, Te, Hg or Tl can be too wide as well as too narrow."], "structure": {"cell": {"a": 7.898, "b": 11.54, "c": 12.559, "alpha": 90.37, "beta": 108.2, "gamma": 90.02}, "sites": [["Sb", "2i", 0.0493, 0.0288, 0.3581], ["Sb", "2i", 0.1053, 0.171, 0.9699], ["Sb", "2i", 0.1381, 0.6721, 0.5292], ["Sb", "2i", 0.1985, 0.5413, 0.1464], ["Sb", "2i", 0.3139, 0.4683, 0.8601], ["Sb", "2i", 0.3562, 0.3255, 0.4668], ["Sb", "2i", 0.3852, 0.8298, 0.0282], ["Sb", "2i", 0.4452, 0.9642, 0.6465], ["Se", "2i", 0.0241, 0.306, 0.7915], ["Se", "2i", 0.0596, 0.4459, 0.3689], ["Se", "2i", 0.098, 0.6306, 0.9469], ["Se", "2i", 0.2277, 0.8086, 0.7103], ["Se", "2i", 0.2669, 0.1867, 0.2876], ["Se", "2i", 0.3109, 0.0521, 0.8715], ["Se", "2i", 0.3503, 0.8682, 0.4486], ["Se", "2i", 0.4382, 0.5566, 0.6272], ["Se", "2i", 0.4806, 0.6962, 0.2111], ["S", "2i", 0.1478, 0.1194, 0.5452], ["S", "2i", 0.1834, 0.9383, 0.1169], ["S", "2i", 0.3996, 0.382, 0.0477]], "relaxed_in": "r²SCAN+rVV10", "starting_structure": "an ordered model of a disordered alloy, made by putting other elements into a structure from the Materials Project or the Crystallography Open Database and relaxing it with the learned potential PET-OMat"}, "values": {"binding_energy_from_the_valence_band_top_eV": 160.42, "binding_energy_from_the_valence_band_top_by_site_eV": {"S1": 160.37, "S2": 160.52, "S3": 160.38}, "counted_from": "the valence band's top"}, "ground_state": {"method": "r²SCAN+rVV10", "program": "dft", "energy_above_hull_meV_per_atom": 3, "magnetic_order": "none"}, "notes_on_the_results": {"notes": ["The same calculation in plain r²SCAN gives a mean of 162.68 eV. Part of that difference is the core's own, and alike in all of the element's crystals."]}, "run_times": {"this_property": ["HSE06 single point (40 atoms, 16 k-points): 3.8 min on 16 vCPUs (AMD EPYC).", "r²SCAN DFPT permittivity and Born charges with their ground state (40 atoms, 40 k-points, further k-points of its own for the field's response): 26 min on 16 vCPUs (AMD EPYC).", "pydefect, image-charge correction: 2 s on 4 vCPUs (AMD EPYC).", "HSE06 ΔSCF core-level binding energy from a ground state and a spin-polarised core-hole run, 3 runs (80 atoms, 8 k-points): 4.3 to 5.6 h each on 32 vCPUs (Intel Xeon), summing to 15 h.", "r²SCAN+rVV10 single point (40 atoms, 16 k-points): 24 s on 16 vCPUs (AMD EPYC).", "r²SCAN single point (40 atoms, 16 k-points): 23 s on 16 vCPUs (AMD EPYC).", "r²SCAN ΔSCF core-level binding energy from a ground state and a spin-polarised core-hole run, 3 runs (80 atoms, 8 k-points): 12 to 14 min each on 16 vCPUs (AMD EPYC), summing to 39 min.", "Together these used 500 vCPU-hours."]}}